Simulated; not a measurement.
{"material": "amorphous Si₀.₆Hf₀.₄O₁.₂₂N₀.₅₂ on 4H-SiC", "family": "amorphous insulators on GaN and silicon carbide", "design": {"channel": "4H-SiC", "host": "Si", "guest": "Hf", "share": 0.4, "nitrogen": 0.3}, "what": "one periodic stack of amorphous Si₀.₆Hf₀.₄O₁.₂₂N₀.₅₂ and 4H-SiC(0001), with two interfaces", "formula": "Hf16C120H24N24O56Si144", "method": "Quenched from the melt with the learned potential PET-MAD, and partly relaxed in r²SCAN with the channel's inner planes held. The barriers use this stack's line-up, HSE06 edges for the channel, and dielectric-dependent PBE0 edges for the vibrating glass. The channel is two mirrored halves, whose backs are capped with hydrogen and face each other across a gap.", "check_against_measurements": {"summary": "Barriers for holes were compared with 18 photoemission values from three groups, mostly of simple oxides on GaN. A change of insulator within one group's values was 0.63 eV off, against 1.03 eV for predicting no change, but among the metal oxides alone it was hardly better than predicting no change. Barriers for electrons failed the same check (1.6 eV off, no better than no change), and oxynitrides, the interface's own dipole and the other properties are unchecked.", "properties": {"barrier for holes": {"bar": "missed, with an error in a change of 0.63 eV, where 0.5 was allowed and predicting no change gives 1.03", "least_change_taken_as_resolved": "0.65 eV"}}, "failed": {"barrier for electrons": "an error in a change of 1.63 eV, against a bar of 0.50 and 1.60 for predicting no change"}}, "known_limit": "Against 12 measured cases on GaN and SiC, ten of this method's conduction edges were within about 0.8 eV, as often high as low. MgO's was about 3 eV too low, and that of an oxide of Al and Ti 1.5 eV too high. So a change in the barrier for electrons between insulators was no better than predicting none.", "caveats": ["By our own rule, a cell is partly crystallised if its cations' strongest Bragg peak is over half a perfect crystal's. Glassy ones have 0.15 to 0.4 of it, and some lie between.", "The hybrid's gaps of these glasses can miss those of real films by about 2 eV either way. Silica's is 9.9 eV against a measured 8.9 (Afanas'ev and Stesmans, 2000), and MgO's barriers on GaN are 2.3 eV for holes and 0.1 for electrons, against a measured 1.2 and 2.8 (Supardan and colleagues, 2019)."], "against_photoemission": "This very pair wasn't compared. In the check's SiO₂ on 4H-SiC, the insulator's conduction edge over the channel's valence edge is 0.13 eV above one group's measured value, and the barrier for holes is 0.88 eV above one group's measured value. Nitrogen moves the valence edge, and this design may miss by another amount.", "quench_ps": 13.8, "partly_crystallised": false, "strongest_bragg_peak_of_the_cations": 0.245, "barriers_ev": {"electrons": 1.186, "holes": 1.525}, "r2scan_gap_at_one_k_point_ev": 2.781, "largest_force_left_ev_angstrom": 0.061, "structure_from_learned_potential": {"lattice_angstrom": [[9.228, 5.328, 0.0], [-9.228, 5.328, 0.0], [0.0, 0.0, 45.322]], "sites_fractional": [["Si", 0.0064, 0.501, 0.6044], ["Si", 0.1613, 0.8286, 0.6035], ["Si", 0.9975, 0.9979, 0.6043], ["Si", 0.1718, 0.3323, 0.6034], ["Si", 0.3341, 0.6701, 0.6049], ["Si", 0.3316, 0.1621, 0.6059], ["Si", 0.507, 0.5028, 0.6053], ["Si", 0.6715, 0.8391, 0.6066], ["Si", 0.5029, 0.0012, 0.605], ["Si", 0.6708, 0.3385, 0.6035], ["Si", 0.8353, 0.668, 0.603], ["Si", 0.8381, 0.1679, 0.6045], ["C", 0.1678, 0.6672, 0.5899], ["C", 0.3326, 0.9968, 0.5918], ["C", 0.1684, 0.1643, 0.5908], ["C", 0.3387, 0.5031, 0.592], ["C", 0.503, 0.8351, 0.5916], ["C", 0.4993, 0.3315, 0.5915], ["C", 0.6686, 0.6701, 0.5909], ["C", 0.8342, 0.0021, 0.5903], ["C", 0.6699, 0.1697, 0.5914], ["C", 0.8377, 0.5011, 0.5903], ["C", 0.0003, 0.8334, 0.5894], ["C", 0.0039, 0.3339, 0.5905], ["Si", 0.1666, 0.6668, 0.5487], ["Si", 0.3329, 0.9993, 0.5494], ["Si", 0.1669, 0.1659, 0.5492], ["Si", 0.3349, 0.501, 0.5495], ["Si", 0.5006, 0.8335, 0.5496], ["Si", 0.4992, 0.3327, 0.5493], ["Si", 0.6667, 0.6677, 0.5493], ["Si", 0.8332, 0.0001, 0.5491], ["Si", 0.6672, 0.1671, 0.5492], ["Si", 0.8343, 0.5, 0.5488], ["Si", 0.9997, 0.8332, 0.5485], ["Si", 0.0003, 0.3331, 0.549], ["C", 0.1667, 0.5, 0.5353], ["C", 0.3333, 0.8333, 0.5353], ["C", 0.1667, 1.0, 0.5353], ["C", 0.3333, 0.3333, 0.5353], ["C", 0.5, 0.6667, 0.5353], ["C", 0.5, 0.1667, 0.5353], ["C", 0.6667, 0.5, 0.5353], ["C", 0.8333, 0.8333, 0.5353], ["C", 0.6667, 1.0, 0.5353], ["C", 0.8333, 0.3333, 0.5353], ["C", 0.0, 0.6667, 0.5353], ["C", 0.0, 0.1667, 0.5353], ["Si", 0.1667, 0.5, 0.4935], ["Si", 0.3333, 0.8333, 0.4935], ["Si", 0.1667, 1.0, 0.4935], ["Si", 0.3333, 0.3333, 0.4935], ["Si", 0.5, 0.6667, 0.4935], ["Si", 0.5, 0.1667, 0.4935], ["Si", 0.6667, 0.5, 0.4935], ["Si", 0.8333, 0.8333, 0.4935], ["Si", 0.6667, 1.0, 0.4935], ["Si", 0.8333, 0.3333, 0.4935], ["Si", 0.0, 0.6667, 0.4935], ["Si", 0.0, 0.1667, 0.4935], ["C", 0.1667, 0.6667, 0.4796], ["C", 0.3333, 0.0, 0.4796], ["C", 0.1667, 0.1667, 0.4796], ["C", 0.3333, 0.5, 0.4796], ["C", 0.5, 0.8333, 0.4796], ["C", 0.5, 0.3333, 0.4796], ["C", 0.6667, 0.6667, 0.4796], ["C", 0.8333, 0.0, 0.4796], ["C", 0.6667, 0.1667, 0.4796], ["C", 0.8333, 0.5, 0.4796], ["C", 0.0, 0.8333, 0.4796], ["C", 0.0, 0.3333, 0.4796], ["Si", 0.1667, 0.6667, 0.438], ["Si", 0.3333, 0.0, 0.438], ["Si", 0.1667, 0.1667, 0.438], ["Si", 0.3333, 0.5, 0.438], ["Si", 0.5, 0.8333, 0.438], ["Si", 0.5, 0.3333, 0.438], ["Si", 0.6667, 0.6667, 0.438], ["Si", 0.8333, 0.0, 0.438], ["Si", 0.6667, 0.1667, 0.438], ["Si", 0.8333, 0.5, 0.438], ["Si", 0.0, 0.8333, 0.438], ["Si", 0.0, 0.3333, 0.438], ["C", 1.0, 0.5, 0.4242], ["C", 0.1667, 0.8333, 0.4242], ["C", 0.0, 0.0, 0.4242], ["C", 0.1667, 0.3333, 0.4242], ["C", 0.3333, 0.6667, 0.4242], ["C", 0.3333, 0.1667, 0.4242], ["C", 0.5, 0.5, 0.4242], ["C", 0.6667, 0.8333, 0.4242], ["C", 0.5, 1.0, 0.4242], ["C", 0.6667, 0.3333, 0.4242], ["C", 0.8333, 0.6667, 0.4242], ["C", 0.8333, 0.1667, 0.4242], ["Si", 1.0, 0.5, 0.3824], ["Si", 0.1667, 0.8333, 0.3824], ["Si", 0.0, 0.0, 0.3824], ["Si", 0.1667, 0.3333, 0.3824], ["Si", 0.3333, 0.6667, 0.3824], ["Si", 0.3333, 0.1667, 0.3824], ["Si", 0.5, 0.5, 0.3824], ["Si", 0.6667, 0.8333, 0.3824], ["Si", 0.5, 1.0, 0.3824], ["Si", 0.6667, 0.3333, 0.3824], ["Si", 0.8333, 0.6667, 0.3824], ["Si", 0.8333, 0.1667, 0.3824], ["C", 0.1667, 0.6667, 0.3685], ["C", 0.3333, 0.0, 0.3685], ["C", 0.1667, 0.1667, 0.3685], ["C", 0.3333, 0.5, 0.3685], ["C", 0.5, 0.8333, 0.3685], ["C", 0.5, 0.3333, 0.3685], ["C", 0.6667, 0.6667, 0.3685], ["C", 0.8333, 0.0, 0.3685], ["C", 0.6667, 0.1667, 0.3685], ["C", 0.8333, 0.5, 0.3685], ["C", 0.0, 0.8333, 0.3685], ["C", 0.0, 0.3333, 0.3685], ["H", 0.1667, 0.6667, 0.3449], ["H", 0.3333, 0.0, 0.3449], ["H", 0.1667, 0.1667, 0.3449], ["H", 0.3333, 0.5, 0.3449], ["H", 0.5, 0.8333, 0.3449], ["H", 0.5, 0.3333, 0.3449], ["H", 0.6667, 0.6667, 0.3449], ["H", 0.8333, 0.0, 0.3449], ["H", 0.6667, 0.1667, 0.3449], ["H", 0.8333, 0.5, 0.3449], ["H", 0.0, 0.8333, 0.3449], ["H", 0.0, 0.3333, 0.3449], ["Si", 0.9932, 0.5001, 0.0006], ["Si", 0.1675, 0.8432, 0.9994], ["Si", 0.9999, 0.0056, 0.0039], ["Si", 0.1649, 0.3337, 0.0013], ["Si", 0.3261, 0.6682, 0.9993], ["Si", 0.3266, 0.1703, 0.9984], ["Si", 0.501, 0.5064, 0.0], ["Si", 0.669, 0.8367, 0.9994], ["Si", 0.4972, 0.0071, 0.9995], ["Si", 0.663, 0.3381, 0.0003], ["Si", 0.836, 0.6728, 0.9981], ["Si", 0.8303, 0.1767, 0.9982], ["C", 0.1605, 0.6701, 0.0128], ["C", 0.3323, 0.0061, 0.014], ["C", 0.1662, 0.1699, 0.0155], ["C", 0.3321, 0.5047, 0.014], ["C", 0.4984, 0.8367, 0.0114], ["C", 0.4959, 0.3356, 0.0127], ["C", 0.6681, 0.6708, 0.0138], ["C", 0.8308, 0.0081, 0.0135], ["C", 0.6644, 0.1708, 0.0135], ["C", 0.8306, 0.5036, 0.0136], ["C", 0.001, 0.8377, 0.0146], ["C", 0.9975, 0.3369, 0.0135], ["Si", 0.1652, 0.667, 0.0553], ["Si", 0.333, 0.0014, 0.0555], ["Si", 0.1674, 0.1672, 0.0564], ["Si", 0.3335, 0.5013, 0.0555], ["Si", 0.4999, 0.8337, 0.0547], ["Si", 0.499, 0.3333, 0.0551], ["Si", 0.6672, 0.6673, 0.0553], ["Si", 0.8324, 0.0018, 0.0555], ["Si", 0.6662, 0.167, 0.0554], ["Si", 0.8329, 0.5009, 0.0555], ["Si", 0.0003, 0.8335, 0.0558], ["Si", 0.9991, 0.3337, 0.0555], ["C", 0.1667, 0.5, 0.0693], ["C", 0.3333, 0.8333, 0.0693], ["C", 0.1667, 1.0, 0.0693], ["C", 0.3333, 0.3333, 0.0693], ["C", 0.5, 0.6667, 0.0693], ["C", 0.5, 0.1667, 0.0693], ["C", 0.6667, 0.5, 0.0693], ["C", 0.8333, 0.8333, 0.0693], ["C", 0.6667, 1.0, 0.0693], ["C", 0.8333, 0.3333, 0.0693], ["C", 0.0, 0.6667, 0.0693], ["C", 0.0, 0.1667, 0.0693], ["Si", 0.1667, 0.5, 0.1111], ["Si", 0.3333, 0.8333, 0.1111], ["Si", 0.1667, 1.0, 0.1111], ["Si", 0.3333, 0.3333, 0.1111], ["Si", 0.5, 0.6667, 0.1111], ["Si", 0.5, 0.1667, 0.1111], ["Si", 0.6667, 0.5, 0.1111], ["Si", 0.8333, 0.8333, 0.1111], ["Si", 0.6667, 1.0, 0.1111], ["Si", 0.8333, 0.3333, 0.1111], ["Si", 0.0, 0.6667, 0.1111], ["Si", 0.0, 0.1667, 0.1111], ["C", 0.1667, 0.6667, 0.125], ["C", 0.3333, 0.0, 0.125], ["C", 0.1667, 0.1667, 0.125], ["C", 0.3333, 0.5, 0.125], ["C", 0.5, 0.8333, 0.125], ["C", 0.5, 0.3333, 0.125], ["C", 0.6667, 0.6667, 0.125], ["C", 0.8333, 0.0, 0.125], ["C", 0.6667, 0.1667, 0.125], ["C", 0.8333, 0.5, 0.125], ["C", 0.0, 0.8333, 0.125], ["C", 0.0, 0.3333, 0.125], ["Si", 0.1667, 0.6667, 0.1667], ["Si", 0.3333, 0.0, 0.1667], ["Si", 0.1667, 0.1667, 0.1667], ["Si", 0.3333, 0.5, 0.1667], ["Si", 0.5, 0.8333, 0.1667], ["Si", 0.5, 0.3333, 0.1667], ["Si", 0.6667, 0.6667, 0.1667], ["Si", 0.8333, 0.0, 0.1667], ["Si", 0.6667, 0.1667, 0.1667], ["Si", 0.8333, 0.5, 0.1667], ["Si", 0.0, 0.8333, 0.1667], ["Si", 0.0, 0.3333, 0.1667], ["C", 1.0, 0.5, 0.1804], ["C", 0.1667, 0.8333, 0.1804], ["C", 0.0, 0.0, 0.1804], ["C", 0.1667, 0.3333, 0.1804], ["C", 0.3333, 0.6667, 0.1804], ["C", 0.3333, 0.1667, 0.1804], ["C", 0.5, 0.5, 0.1804], ["C", 0.6667, 0.8333, 0.1804], ["C", 0.5, 1.0, 0.1804], ["C", 0.6667, 0.3333, 0.1804], ["C", 0.8333, 0.6667, 0.1804], ["C", 0.8333, 0.1667, 0.1804], ["Si", 1.0, 0.5, 0.2222], ["Si", 0.1667, 0.8333, 0.2222], ["Si", 0.0, 0.0, 0.2222], ["Si", 0.1667, 0.3333, 0.2222], ["Si", 0.3333, 0.6667, 0.2222], ["Si", 0.3333, 0.1667, 0.2222], ["Si", 0.5, 0.5, 0.2222], ["Si", 0.6667, 0.8333, 0.2222], ["Si", 0.5, 1.0, 0.2222], ["Si", 0.6667, 0.3333, 0.2222], ["Si", 0.8333, 0.6667, 0.2222], ["Si", 0.8333, 0.1667, 0.2222], ["C", 0.1667, 0.6667, 0.2361], ["C", 0.3333, 0.0, 0.2361], ["C", 0.1667, 0.1667, 0.2361], ["C", 0.3333, 0.5, 0.2361], ["C", 0.5, 0.8333, 0.2361], ["C", 0.5, 0.3333, 0.2361], ["C", 0.6667, 0.6667, 0.2361], ["C", 0.8333, 0.0, 0.2361], ["C", 0.6667, 0.1667, 0.2361], ["C", 0.8333, 0.5, 0.2361], ["C", 0.0, 0.8333, 0.2361], ["C", 0.0, 0.3333, 0.2361], ["H", 0.1667, 0.6667, 0.2597], ["H", 0.3333, 0.0, 0.2597], ["H", 0.1667, 0.1667, 0.2597], ["H", 0.3333, 0.5, 0.2597], ["H", 0.5, 0.8333, 0.2597], ["H", 0.5, 0.3333, 0.2597], ["H", 0.6667, 0.6667, 0.2597], ["H", 0.8333, 0.0, 0.2597], ["H", 0.6667, 0.1667, 0.2597], ["H", 0.8333, 0.5, 0.2597], ["H", 0.0, 0.8333, 0.2597], ["H", 0.0, 0.3333, 0.2597], ["O", 0.8499, 0.1545, 0.8949], ["O", 0.2654, 0.9343, 0.6869], ["O", 0.0907, 0.6132, 0.7548], ["Si", 0.0291, 0.3128, 0.8314], ["Hf", 0.7704, 0.9409, 0.8893], ["Si", 0.3438, 0.0195, 0.9482], ["N", 0.9408, 0.3405, 0.7377], ["N", 0.9084, 0.5683, 0.8023], ["Si", 0.8685, 0.7006, 0.7909], ["O", 0.029, 0.5024, 0.6404], ["N", 0.4803, 0.3151, 0.8918], ["O", 0.2663, 0.025, 0.7957], ["Hf", 0.9522, 0.2069, 0.7735], ["Hf", 0.3284, 0.3846, 0.8786], ["N", 0.4929, 0.0026, 0.8115], ["N", 0.2962, 0.6517, 0.9614], ["O", 0.9742, 0.1784, 0.6932], ["Si", 0.5692, 0.6647, 0.7886], ["O", 0.4765, 0.5387, 0.8477], ["N", 0.3052, 0.1504, 0.9596], ["O", 0.6267, 0.749, 0.7581], ["O", 0.3672, 0.0255, 0.9122], ["O", 0.5399, 0.5038, 0.6412], ["N", 0.8557, 0.6969, 0.9612], ["Si", 0.0467, 0.518, 0.7236], ["O", 0.8586, 0.3365, 0.6844], ["O", 0.3517, 0.0791, 0.8532], ["Hf", 0.133, 0.1553, 0.936], ["Hf", 0.0582, 0.3634, 0.6661], ["Hf", 0.6837, 0.6274, 0.7268], ["O", 0.6812, 0.3626, 0.6409], ["O", 0.22, 0.1242, 0.6977], ["O", 0.0446, 0.6365, 0.7006], ["Si", 0.8487, 0.8425, 0.952], ["N", 0.164, 0.3174, 0.9645], ["O", 0.8252, 0.2096, 0.9615], ["Si", 0.4048, 0.7404, 0.891], ["Si", 0.9811, 0.8218, 0.6551], ["Hf", 0.2267, 0.7256, 0.6737], ["N", 0.1936, 0.3779, 0.8463], ["O", 0.2135, 0.1424, 0.8939], ["O", 0.9904, 0.9996, 0.9673], ["Si", 0.8134, 0.2675, 0.8807], ["Si", 0.0572, 0.5672, 0.7904], ["Hf", 0.1428, 0.6747, 0.9405], ["N", 0.6636, 0.238, 0.8617], ["N", 0.1739, 0.9363, 0.744], ["N", 0.7078, 0.6752, 0.8099], ["O", 0.9536, 0.0069, 0.8646], ["O", 0.5024, 0.7578, 0.8062], ["N", 0.493, 0.0028, 0.7527], ["O", 0.1776, 0.3294, 0.6392], ["O", 0.9779, 0.8616, 0.8042], ["Si", 0.8598, 0.2235, 0.7095], ["Si", 0.3563, 0.6189, 0.7155], ["O", 0.7379, 0.0346, 0.7672], ["O", 0.8938, 0.9205, 0.9201], ["Si", 0.6538, 0.613, 0.8467], ["N", 0.9828, 0.971, 0.6411], ["N", 0.1854, 0.5139, 0.7011], ["O", 0.5584, 0.8696, 0.9009], ["O", 0.066, 0.1111, 0.7647], ["Si", 0.6534, 0.3682, 0.8833], ["Si", 0.8095, 0.3444, 0.9465], ["N", 0.7137, 0.5011, 0.8569], ["Hf", 0.3035, 0.5502, 0.8184], ["Si", 0.1334, 0.949, 0.7082], ["Si", 0.6157, 0.0797, 0.7799], ["Hf", 0.8329, 0.9648, 0.6743], ["O", 0.3259, 0.1478, 0.6421], ["O", 0.7296, 0.2438, 0.7901], ["O", 0.3635, 0.7117, 0.7462], ["O", 0.4652, 0.5599, 0.7166], ["O", 0.318, 0.6812, 0.6402], ["Si", 0.5221, 0.881, 0.8314], ["Si", 0.3593, 0.1339, 0.8878], ["O", 0.1944, 0.3474, 0.9123], ["O", 0.5028, 0.1972, 0.6868], ["O", 0.6836, 0.8578, 0.6423], ["O", 0.4863, 0.0249, 0.9635], ["O", 0.715, 0.8244, 0.7066], ["Hf", 0.5873, 0.8905, 0.7307], ["N", 0.9719, 0.856, 0.6912], ["N", 0.194, 0.8592, 0.9606], ["O", 0.6839, 0.9548, 0.8435], ["O", 0.604, 0.4591, 0.7581], ["O", 0.402, 0.5877, 0.9001], ["O", 0.7263, 0.7588, 0.8656], ["O", 0.3367, 0.2345, 0.7607], ["O", 0.6943, 0.5225, 0.6909], ["Hf", 0.3284, 0.496, 0.9437], ["O", 0.4964, 0.5103, 0.9641], ["O", 0.8516, 0.7022, 0.7557], ["N", 0.8375, 0.663, 0.6412], ["O", 0.1273, 0.8088, 0.6407], ["O", 0.6776, 0.3462, 0.9639], ["Hf", 0.2931, 0.8492, 0.7656], ["O", 0.5144, 0.0191, 0.6408], ["Si", 0.197, 0.0748, 0.7664], ["Si", 0.4633, 0.3688, 0.7779], ["Hf", 0.8699, 0.9388, 0.828], ["O", 0.2505, 0.7173, 0.9033], ["O", 0.9271, 0.3596, 0.8517], ["Hf", 0.7457, 0.3768, 0.8246], ["O", 0.5017, 0.2781, 0.8079], ["O", 0.8425, 0.1731, 0.6412], ["O", 0.9696, 0.4867, 0.9613], ["O", 0.2195, 0.6982, 0.8021], ["O", 0.7012, 0.8442, 0.9636], ["O", 0.4175, 0.7749, 0.696], ["N", 0.4171, 0.4949, 0.7895], ["Hf", 0.6553, 0.1743, 0.6675], ["Si", 0.6874, 0.5171, 0.6561], ["N", 0.0741, 0.4201, 0.799], ["Si", 0.3381, 0.1148, 0.6766], ["Si", 0.4038, 0.1002, 0.8193], ["N", 0.7019, 0.0688, 0.7013], ["N", 0.9407, 0.1498, 0.8161], ["O", 0.3957, 0.7603, 0.854], ["N", 0.7928, 0.3691, 0.9092]]}, "structure_after_r2scan": {"lattice_angstrom": [[9.228, 5.328, 0.0], [-9.228, 5.328, 0.0], [0.0, 0.0, 45.322]], "sites_fractional": [["Si", 0.0074, 0.4997, 0.6049], ["Si", 0.1618, 0.8266, 0.6033], ["Si", 0.9974, 0.995, 0.6046], ["Si", 0.1728, 0.3304, 0.6034], ["Si", 0.3347, 0.6679, 0.6048], ["Si", 0.3318, 0.1598, 0.6062], ["Si", 0.507, 0.5001, 0.6054], ["Si", 0.6709, 0.8365, 0.6065], ["Si", 0.5025, 0.9985, 0.6049], ["Si", 0.6702, 0.3351, 0.6035], ["Si", 0.8344, 0.6648, 0.603], ["Si", 0.8378, 0.1661, 0.6043], ["C", 0.1682, 0.6654, 0.59], ["C", 0.3327, 0.9952, 0.5918], ["C", 0.1684, 0.162, 0.5911], ["C", 0.3392, 0.5011, 0.5919], ["C", 0.503, 0.833, 0.5915], ["C", 0.4992, 0.3291, 0.5916], ["C", 0.6684, 0.6681, 0.5909], ["C", 0.8345, 0.0002, 0.5905], ["C", 0.6696, 0.1675, 0.5913], ["C", 0.8378, 0.4985, 0.5906], ["C", 0.0002, 0.831, 0.5894], ["C", 0.0044, 0.3326, 0.5907], ["Si", 0.1666, 0.6664, 0.5488], ["Si", 0.3329, 0.9989, 0.5495], ["Si", 0.1668, 0.1654, 0.5493], ["Si", 0.3351, 0.5007, 0.5496], ["Si", 0.5008, 0.8332, 0.5496], ["Si", 0.4991, 0.3322, 0.5495], ["Si", 0.6666, 0.6675, 0.5493], ["Si", 0.8333, 0.9999, 0.5492], ["Si", 0.6673, 0.1669, 0.5492], ["Si", 0.8345, 0.4997, 0.5489], ["Si", 0.9998, 0.8329, 0.5485], ["Si", 0.0005, 0.3331, 0.5491], ["C", 0.1667, 0.5, 0.5353], ["C", 0.3333, 0.8333, 0.5353], ["C", 0.1667, 1.0, 0.5353], ["C", 0.3333, 0.3333, 0.5353], ["C", 0.5, 0.6667, 0.5353], ["C", 0.5, 0.1667, 0.5353], ["C", 0.6667, 0.5, 0.5353], ["C", 0.8333, 0.8333, 0.5353], ["C", 0.6667, 1.0, 0.5353], ["C", 0.8333, 0.3333, 0.5353], ["C", 0.0, 0.6667, 0.5353], ["C", 0.0, 0.1667, 0.5353], ["Si", 0.1667, 0.5, 0.4935], ["Si", 0.3333, 0.8333, 0.4935], ["Si", 0.1667, 1.0, 0.4935], ["Si", 0.3333, 0.3333, 0.4935], ["Si", 0.5, 0.6667, 0.4935], ["Si", 0.5, 0.1667, 0.4935], ["Si", 0.6667, 0.5, 0.4935], ["Si", 0.8333, 0.8333, 0.4935], ["Si", 0.6667, 1.0, 0.4935], ["Si", 0.8333, 0.3333, 0.4935], ["Si", 0.0, 0.6667, 0.4935], ["Si", 0.0, 0.1667, 0.4935], ["C", 0.1667, 0.6667, 0.4796], ["C", 0.3333, 0.0, 0.4796], ["C", 0.1667, 0.1667, 0.4796], ["C", 0.3333, 0.5, 0.4796], ["C", 0.5, 0.8333, 0.4796], ["C", 0.5, 0.3333, 0.4796], ["C", 0.6667, 0.6667, 0.4796], ["C", 0.8333, 0.0, 0.4796], ["C", 0.6667, 0.1667, 0.4796], ["C", 0.8333, 0.5, 0.4796], ["C", 0.0, 0.8333, 0.4796], ["C", 0.0, 0.3333, 0.4796], ["Si", 0.1667, 0.6667, 0.438], ["Si", 0.3333, 0.0, 0.438], ["Si", 0.1667, 0.1667, 0.438], ["Si", 0.3333, 0.5, 0.438], ["Si", 0.5, 0.8333, 0.438], ["Si", 0.5, 0.3333, 0.438], ["Si", 0.6667, 0.6667, 0.438], ["Si", 0.8333, 0.0, 0.438], ["Si", 0.6667, 0.1667, 0.438], ["Si", 0.8333, 0.5, 0.438], ["Si", 0.0, 0.8333, 0.438], ["Si", 0.0, 0.3333, 0.438], ["C", 1.0, 0.5, 0.4242], ["C", 0.1667, 0.8333, 0.4242], ["C", 0.0, 0.0, 0.4242], ["C", 0.1667, 0.3333, 0.4242], ["C", 0.3333, 0.6667, 0.4242], ["C", 0.3333, 0.1667, 0.4242], ["C", 0.5, 0.5, 0.4242], ["C", 0.6667, 0.8333, 0.4242], ["C", 0.5, 1.0, 0.4242], ["C", 0.6667, 0.3333, 0.4242], ["C", 0.8333, 0.6667, 0.4242], ["C", 0.8333, 0.1667, 0.4242], ["Si", 1.0, 0.5, 0.3824], ["Si", 0.1667, 0.8333, 0.3824], ["Si", 0.0, 0.0, 0.3824], ["Si", 0.1667, 0.3333, 0.3824], ["Si", 0.3333, 0.6667, 0.3824], ["Si", 0.3333, 0.1667, 0.3824], ["Si", 0.5, 0.5, 0.3824], ["Si", 0.6667, 0.8333, 0.3824], ["Si", 0.5, 1.0, 0.3824], ["Si", 0.6667, 0.3333, 0.3824], ["Si", 0.8333, 0.6667, 0.3824], ["Si", 0.8333, 0.1667, 0.3824], ["C", 0.1667, 0.6667, 0.3685], ["C", 0.3333, 0.0, 0.3685], ["C", 0.1667, 0.1667, 0.3685], ["C", 0.3333, 0.5, 0.3685], ["C", 0.5, 0.8333, 0.3685], ["C", 0.5, 0.3333, 0.3685], ["C", 0.6667, 0.6667, 0.3685], ["C", 0.8333, 0.0, 0.3685], ["C", 0.6667, 0.1667, 0.3685], ["C", 0.8333, 0.5, 0.3685], ["C", 0.0, 0.8333, 0.3685], ["C", 0.0, 0.3333, 0.3685], ["H", 0.1667, 0.6667, 0.3449], ["H", 0.3333, 0.0, 0.3449], ["H", 0.1667, 0.1667, 0.3449], ["H", 0.3333, 0.5, 0.3449], ["H", 0.5, 0.8333, 0.3449], ["H", 0.5, 0.3333, 0.3449], ["H", 0.6667, 0.6667, 0.3449], ["H", 0.8333, 0.0, 0.3449], ["H", 0.6667, 0.1667, 0.3449], ["H", 0.8333, 0.5, 0.3449], ["H", 0.0, 0.8333, 0.3449], ["H", 0.0, 0.3333, 0.3449], ["Si", 0.9923, 0.4965, 0.0007], ["Si", 0.167, 0.839, 0.9997], ["Si", 0.9984, 0.0017, 0.0038], ["Si", 0.1637, 0.3293, 0.0011], ["Si", 0.3251, 0.6638, 0.9991], ["Si", 0.3263, 0.1661, 0.9984], ["Si", 0.5007, 0.5033, 0.0002], ["Si", 0.668, 0.8335, 0.9996], ["Si", 0.4973, 0.0041, 0.9998], ["Si", 0.6632, 0.3349, 0.0003], ["Si", 0.8347, 0.6689, 0.9985], ["Si", 0.8298, 0.1725, 0.9987], ["C", 0.16, 0.6665, 0.013], ["C", 0.3322, 0.0029, 0.0142], ["C", 0.1652, 0.166, 0.0154], ["C", 0.3314, 0.501, 0.014], ["C", 0.4976, 0.8337, 0.0113], ["C", 0.4959, 0.3329, 0.0126], ["C", 0.6669, 0.6678, 0.0141], ["C", 0.8302, 0.0049, 0.0137], ["C", 0.664, 0.1679, 0.0138], ["C", 0.8302, 0.5004, 0.0138], ["C", 0.0003, 0.8348, 0.0147], ["C", 0.9974, 0.334, 0.0136], ["Si", 0.1649, 0.6663, 0.0553], ["Si", 0.3328, 0.0008, 0.0555], ["Si", 0.1672, 0.1664, 0.0563], ["Si", 0.3332, 0.5005, 0.0554], ["Si", 0.4996, 0.8329, 0.0547], ["Si", 0.499, 0.3327, 0.055], ["Si", 0.6669, 0.6667, 0.0553], ["Si", 0.8322, 0.0013, 0.0555], ["Si", 0.6662, 0.1666, 0.0554], ["Si", 0.8328, 0.5005, 0.0555], ["Si", 0.0005, 0.8332, 0.0558], ["Si", 0.9992, 0.3332, 0.0555], ["C", 0.1667, 0.5, 0.0693], ["C", 0.3333, 0.8333, 0.0693], ["C", 0.1667, 1.0, 0.0693], ["C", 0.3333, 0.3333, 0.0693], ["C", 0.5, 0.6667, 0.0693], ["C", 0.5, 0.1667, 0.0693], ["C", 0.6667, 0.5, 0.0693], ["C", 0.8333, 0.8333, 0.0693], ["C", 0.6667, 1.0, 0.0693], ["C", 0.8333, 0.3333, 0.0693], ["C", 0.0, 0.6667, 0.0693], ["C", 0.0, 0.1667, 0.0693], ["Si", 0.1667, 0.5, 0.1111], ["Si", 0.3333, 0.8333, 0.1111], ["Si", 0.1667, 1.0, 0.1111], ["Si", 0.3333, 0.3333, 0.1111], ["Si", 0.5, 0.6667, 0.1111], ["Si", 0.5, 0.1667, 0.1111], ["Si", 0.6667, 0.5, 0.1111], ["Si", 0.8333, 0.8333, 0.1111], ["Si", 0.6667, 1.0, 0.1111], ["Si", 0.8333, 0.3333, 0.1111], ["Si", 0.0, 0.6667, 0.1111], ["Si", 0.0, 0.1667, 0.1111], ["C", 0.1667, 0.6667, 0.125], ["C", 0.3333, 0.0, 0.125], ["C", 0.1667, 0.1667, 0.125], ["C", 0.3333, 0.5, 0.125], ["C", 0.5, 0.8333, 0.125], ["C", 0.5, 0.3333, 0.125], ["C", 0.6667, 0.6667, 0.125], ["C", 0.8333, 0.0, 0.125], ["C", 0.6667, 0.1667, 0.125], ["C", 0.8333, 0.5, 0.125], ["C", 0.0, 0.8333, 0.125], ["C", 0.0, 0.3333, 0.125], ["Si", 0.1667, 0.6667, 0.1667], ["Si", 0.3333, 0.0, 0.1667], ["Si", 0.1667, 0.1667, 0.1667], ["Si", 0.3333, 0.5, 0.1667], ["Si", 0.5, 0.8333, 0.1667], ["Si", 0.5, 0.3333, 0.1667], ["Si", 0.6667, 0.6667, 0.1667], ["Si", 0.8333, 0.0, 0.1667], ["Si", 0.6667, 0.1667, 0.1667], ["Si", 0.8333, 0.5, 0.1667], ["Si", 0.0, 0.8333, 0.1667], ["Si", 0.0, 0.3333, 0.1667], ["C", 1.0, 0.5, 0.1804], ["C", 0.1667, 0.8333, 0.1804], ["C", 0.0, 0.0, 0.1804], ["C", 0.1667, 0.3333, 0.1804], ["C", 0.3333, 0.6667, 0.1804], ["C", 0.3333, 0.1667, 0.1804], ["C", 0.5, 0.5, 0.1804], ["C", 0.6667, 0.8333, 0.1804], ["C", 0.5, 1.0, 0.1804], ["C", 0.6667, 0.3333, 0.1804], ["C", 0.8333, 0.6667, 0.1804], ["C", 0.8333, 0.1667, 0.1804], ["Si", 1.0, 0.5, 0.2222], ["Si", 0.1667, 0.8333, 0.2222], ["Si", 0.0, 0.0, 0.2222], ["Si", 0.1667, 0.3333, 0.2222], ["Si", 0.3333, 0.6667, 0.2222], ["Si", 0.3333, 0.1667, 0.2222], ["Si", 0.5, 0.5, 0.2222], ["Si", 0.6667, 0.8333, 0.2222], ["Si", 0.5, 1.0, 0.2222], ["Si", 0.6667, 0.3333, 0.2222], ["Si", 0.8333, 0.6667, 0.2222], ["Si", 0.8333, 0.1667, 0.2222], ["C", 0.1667, 0.6667, 0.2361], ["C", 0.3333, 0.0, 0.2361], ["C", 0.1667, 0.1667, 0.2361], ["C", 0.3333, 0.5, 0.2361], ["C", 0.5, 0.8333, 0.2361], ["C", 0.5, 0.3333, 0.2361], ["C", 0.6667, 0.6667, 0.2361], ["C", 0.8333, 0.0, 0.2361], ["C", 0.6667, 0.1667, 0.2361], ["C", 0.8333, 0.5, 0.2361], ["C", 0.0, 0.8333, 0.2361], ["C", 0.0, 0.3333, 0.2361], ["H", 0.1667, 0.6667, 0.2597], ["H", 0.3333, 0.0, 0.2597], ["H", 0.1667, 0.1667, 0.2597], ["H", 0.3333, 0.5, 0.2597], ["H", 0.5, 0.8333, 0.2597], ["H", 0.5, 0.3333, 0.2597], ["H", 0.6667, 0.6667, 0.2597], ["H", 0.8333, 0.0, 0.2597], ["H", 0.6667, 0.1667, 0.2597], ["H", 0.8333, 0.5, 0.2597], ["H", 0.0, 0.8333, 0.2597], ["H", 0.0, 0.3333, 0.2597], ["O", 0.8514, 0.1367, 0.8946], ["O", 0.264, 0.921, 0.6864], ["O", 0.0866, 0.5934, 0.7551], ["Si", 0.0264, 0.2922, 0.8316], ["Hf", 0.7683, 0.9222, 0.8886], ["Si", 0.3427, 0.0116, 0.9485], ["N", 0.9396, 0.3218, 0.7384], ["N", 0.9049, 0.5463, 0.8025], ["Si", 0.8649, 0.678, 0.791], ["O", 0.0319, 0.5007, 0.6412], ["N", 0.4776, 0.2963, 0.892], ["O", 0.2608, 0.0025, 0.796], ["Hf", 0.9473, 0.1844, 0.7736], ["Hf", 0.3275, 0.3695, 0.8787], ["N", 0.4883, 0.9815, 0.8115], ["N", 0.2914, 0.6405, 0.9615], ["O", 0.971, 0.1648, 0.6931], ["Si", 0.5653, 0.6431, 0.7884], ["O", 0.4733, 0.5202, 0.8477], ["N", 0.3034, 0.1419, 0.9598], ["O", 0.6231, 0.7296, 0.7582], ["O", 0.3617, 0.0095, 0.9126], ["O", 0.54, 0.4993, 0.6411], ["N", 0.8541, 0.6903, 0.9617], ["Si", 0.0419, 0.4993, 0.7237], ["O", 0.854, 0.3243, 0.6859], ["O", 0.3467, 0.0612, 0.8532], ["Hf", 0.1323, 0.1474, 0.9362], ["Hf", 0.0494, 0.3476, 0.6652], ["Hf", 0.6797, 0.6092, 0.7268], ["O", 0.6803, 0.356, 0.6411], ["O", 0.218, 0.1094, 0.6985], ["O", 0.0413, 0.6213, 0.7014], ["Si", 0.8462, 0.8347, 0.9522], ["N", 0.1646, 0.3105, 0.9644], ["O", 0.8255, 0.2031, 0.9621], ["Si", 0.4039, 0.7261, 0.8907], ["Si", 0.9804, 0.8144, 0.655], ["Hf", 0.218, 0.7086, 0.6729], ["N", 0.1912, 0.3575, 0.8465], ["O", 0.21, 0.1272, 0.8942], ["O", 0.9876, 0.9935, 0.9671], ["Si", 0.8119, 0.2492, 0.8812], ["Si", 0.054, 0.5458, 0.7906], ["Hf", 0.1428, 0.6684, 0.9402], ["N", 0.6612, 0.216, 0.8624], ["N", 0.1721, 0.9159, 0.7439], ["N", 0.7039, 0.6537, 0.8098], ["O", 0.951, 0.9835, 0.8639], ["O", 0.4983, 0.7362, 0.806], ["N", 0.4884, 0.9795, 0.7528], ["O", 0.1778, 0.3254, 0.6393], ["O", 0.9758, 0.8381, 0.8043], ["Si", 0.8559, 0.2072, 0.7099], ["Si", 0.3486, 0.5991, 0.715], ["O", 0.7341, 0.0135, 0.7678], ["O", 0.89, 0.9051, 0.9198], ["Si", 0.6508, 0.5928, 0.8466], ["N", 0.9816, 0.9641, 0.6414], ["N", 0.178, 0.4939, 0.7008], ["O", 0.5575, 0.8562, 0.9005], ["O", 0.0573, 0.0834, 0.765], ["Si", 0.6495, 0.3475, 0.883], ["Si", 0.8095, 0.3362, 0.9468], ["N", 0.7087, 0.4783, 0.8561], ["Hf", 0.2999, 0.5293, 0.8184], ["Si", 0.132, 0.933, 0.7082], ["Si", 0.6112, 0.0581, 0.7797], ["Hf", 0.8302, 0.951, 0.6748], ["O", 0.3254, 0.1422, 0.6425], ["O", 0.7229, 0.2224, 0.79], ["O", 0.3576, 0.6907, 0.7461], ["O", 0.462, 0.5455, 0.7162], ["O", 0.3204, 0.6767, 0.6401], ["Si", 0.5191, 0.8601, 0.831], ["Si", 0.3546, 0.1168, 0.8878], ["O", 0.1948, 0.3368, 0.9122], ["O", 0.4999, 0.1851, 0.6874], ["O", 0.6823, 0.8538, 0.6424], ["O", 0.4866, 0.021, 0.9638], ["O", 0.7128, 0.8081, 0.7066], ["Hf", 0.5805, 0.8681, 0.7298], ["N", 0.9708, 0.8432, 0.6913], ["N", 0.195, 0.8511, 0.961], ["O", 0.6813, 0.9316, 0.8428], ["O", 0.5966, 0.4373, 0.7576], ["O", 0.4015, 0.5746, 0.8998], ["O", 0.7229, 0.7363, 0.8662], ["O", 0.3288, 0.2124, 0.7612], ["O", 0.6913, 0.508, 0.6906], ["Hf", 0.3281, 0.4885, 0.9435], ["O", 0.496, 0.5066, 0.9642], ["O", 0.8462, 0.6791, 0.7558], ["N", 0.8354, 0.6571, 0.6413], ["O", 0.1257, 0.8016, 0.6404], ["O", 0.6789, 0.3407, 0.964], ["Hf", 0.2886, 0.8271, 0.7659], ["O", 0.5148, 0.0148, 0.6407], ["Si", 0.1914, 0.0513, 0.7666], ["Si", 0.4579, 0.3469, 0.7779], ["Hf", 0.8688, 0.9184, 0.8273], ["O", 0.25, 0.7033, 0.9031], ["O", 0.9247, 0.3407, 0.8518], ["Hf", 0.7472, 0.3552, 0.8249], ["O", 0.4953, 0.2559, 0.8077], ["O", 0.8437, 0.1742, 0.6409], ["O", 0.9693, 0.4818, 0.9614], ["O", 0.2158, 0.6769, 0.8024], ["O", 0.7009, 0.8398, 0.9638], ["O", 0.4095, 0.7562, 0.6958], ["N", 0.413, 0.4738, 0.7895], ["Hf", 0.6528, 0.1652, 0.668], ["Si", 0.6863, 0.5098, 0.6559], ["N", 0.0708, 0.3988, 0.7993], ["Si", 0.3357, 0.1033, 0.6767], ["Si", 0.3993, 0.0796, 0.8192], ["N", 0.6979, 0.0532, 0.7015], ["N", 0.9379, 0.1295, 0.8162], ["O", 0.3931, 0.7418, 0.8538], ["N", 0.7919, 0.3529, 0.9093]]}, "definitions": "The barrier for holes is the channel's valence edge less the insulator's, and that for electrons is the insulator's conduction edge less the channel's. By our own rule, the glass's valence edge passes over one filled level for every 20 anions, which in oxides usually puts it 0.2 to 0.7 eV under the highest, and with nitrogen can put it further. Its conduction edge passes over up to as many empty levels that are spread over fewer than ten atoms.", "run_times": ["r²SCAN and HSE06 on the channel's crystal (8 atoms): 8 s on 16 vCPUs (Intel Xeon).", "melt, quench and vibrations of the glass with PET-MAD, 6 runs (115 atoms): 2,382 to 3,202 s each on 4 vCPUs (AMD EPYC).", "r²SCAN relaxation of the glass in the DFT code, 6 runs (115 atoms): 391 to 958 s each on 16 vCPUs (Intel Xeon).", "levels of the glass in the DFT code, once with HSE06 and twice with dielectric-dependent PBE0, 6 runs (115 atoms): 568 to 1,178 s each on 16 vCPUs (Intel Xeon).", "melt and quench of the insulator on the channel with PET-MAD, 10 runs (288 atoms): 1,034 to 2,048 s each on 16 vCPUs (AMD EPYC, Intel Xeon).", "r²SCAN relaxation of the stack in the DFT code, 10 runs (384 atoms): 244 to 732 s each on 16 vCPUs (Intel Xeon)."]}